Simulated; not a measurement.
{"formula": "KCoAlCl6", "space_group": "C2", "property": "Bader charges", "method": {"name": "r²SCAN+U+rVV10 (U = 2.3 eV on Co), with Bader's analysis of the density", "program": "our DFT code", "known_error": "In our tests on over 100 crystals, our DFT code's and VASP's mean charges of an element differed by 0.01 e in the median, and by about 0.3 e at most, in perchlorates, where our DFT code's match a calculation with all the electrons."}, "notes": ["A Bader charge is not an oxidation state: in a salt it's usually smaller, and in an alloy it also counts how the atoms share the space.", "Our own script averages the atoms' charges, and gives any maximum of the density on a bond between two like atoms of a non-metal or metalloid to those atoms.", "The remaining notes are on the crystal's structure and ground state.", "The crystal's structure is within 0.1 Å of space group P312.", "In our tests on five chlorides and bromides, the gap in r²SCAN with a U was up to 1.5 eV too narrow.", "r²SCAN+U+rVV10 can choose the wrong magnetic order, or give one to a crystal that really has none.", "With a U, an order of the d orbitals can distort a crystal far more than it really does."], "caution": "The crystal's structure or ground state is in some doubt; see the notes after the results.", "values": {"mean_charges_e": {"K": 0.88, "Co": 1.28, "Al": 2.47, "Cl": -0.77}, "mean_basin_volumes_Å3": {"K": 21.7, "Co": 10.5, "Al": 4.2, "Cl": 30.5}}, "structure": {"cell": {"a": 6.18, "b": 10.74, "c": 6.827, "beta": 90.12}, "sites": [["K", "2a", 0, 0, 0], ["Co", "2b", 0, 0.6669, 0.5], ["Al", "2b", 0, 0.3339, 0.5], ["Cl", "4c", 0.1285, 0.4935, 0.6997], ["Cl", "4c", 0.1727, 0.1872, 0.6979], ["Cl", "4c", 0.1926, 0.8205, 0.6963]], "relaxed_in": "r²SCAN+U+rVV10 (U = 2.3 eV on Co)", "starting_structure": "a calculated one from the Alexandria database"}, "ground_state": {"method": "r²SCAN+U+rVV10", "program": "our DFT code", "energy_above_hull_meV_per_atom": 50, "magnetic_order": "antiferromagnetic", "kind_of_order_is_decided_in_this_method": false}, "notes_on_the_results": {"notes": ["The basins leave out 3% of the cell, where the density is under 0.001 electrons per bohr³.", "The remaining notes are on the crystal's structure and ground state.", "The crystal's relaxation began in space group P312 with 9 atoms in the primitive cell, and didn't keep that symmetry.", "The magnetic order is undecided, since the lowest states are too close to rank with confidence."]}, "run_times": {"this_property": ["Our DFT code, r²SCAN+U+rVV10 single point with Bader charges (18 atoms, 90 k-points, spin-polarised): 2.6 min on 16 vCPUs (Intel Xeon)."]}}